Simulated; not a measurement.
{"formula": "Cr2(PO4)Br", "space_group": "P2_1/c", "property": "electric field gradients and quadrupole couplings", "method": {"name": "r²SCAN+U (U = 1 eV on Cr)", "program": "dft", "known_error": "In our tests on 74 crystals, none a known magnet or with a U, 83 quadrupole couplings lay typically 10% from the measured ones, but small ones can be far off, and in four salts with nearly degenerate d orbitals Fe's Mössbauer splittings were mostly 1.6 to 3 times too large."}, "notes": ["The gradients are for atoms at rest. Vzz is the tensor's principal value of largest size. A coupling is the size of eQVzz/h, for the isotope's tabulated quadrupole moment Q (Stone, IAEA, INDC(NDS)-0833, 2021). A site's number counts its element's sites in the structure's order.", "The gradients are those of the magnetic state, whose order, uneven filling of the orbitals or slight distortion can give a site a gradient or an asymmetry that the structure's symmetry forbids. Where it makes a site's atoms differ, the largest is given. An NQR line leaves out the hyperfine field of that order, which would split it.", "The remaining notes are on the crystal's structure and ground state.", "In our tests on oxides, the gap in r²SCAN with a U missed measured ones by 0.5 eV on average, and was about as often too wide as too narrow.", "r²SCAN+U can choose the wrong magnetic order, or give one to a crystal that really has none."], "caution": "Some of these results are doubtful; see the notes after them.", "structure": {"cell": {"a": 6.405, "b": 11.63, "c": 6.228, "beta": 90.7}, "sites": [["Cr", "4e", 0.031, 0.103, 0.1529], ["Cr", "4e", 0.3569, 0.6125, 0.9952], ["P", "4e", 0.1435, 0.1284, 0.634], ["O", "4e", 0.0418, 0.6164, 0.0298], ["O", "4e", 0.0853, 0.0612, 0.8396], ["O", "4e", 0.189, 0.2519, 0.6813], ["O", "4e", 0.3346, 0.0665, 0.5311], ["Br", "4e", 0.3742, 0.6658, 0.5018]], "relaxed_in": "r²SCAN+U (U = 1 eV on Cr)", "starting_structure": "a calculated one from the Materials Project"}, "values": {"sites": {"Cr1": {"Vzz_1e21_V_per_m2": 1.91, "asymmetry": 0.76, "isotope": "53Cr", "quadrupole_coupling_size_MHz": 6.92, "highest_NQR_line_MHz": 3.78}, "Cr2": {"Vzz_1e21_V_per_m2": -2.45, "asymmetry": 0.41, "isotope": "53Cr", "quadrupole_coupling_size_MHz": 8.9, "highest_NQR_line_MHz": 4.57}, "P": {"Vzz_1e21_V_per_m2": -2.86, "asymmetry": 0.18}, "O1": {"Vzz_1e21_V_per_m2": 9.57, "asymmetry": 0.86, "isotope": "17O", "quadrupole_coupling_size_MHz": 5.92, "highest_NQR_line_MHz": 1.6}, "O2": {"Vzz_1e21_V_per_m2": 9.54, "asymmetry": 0.56, "isotope": "17O", "quadrupole_coupling_size_MHz": 5.91, "highest_NQR_line_MHz": 1.68}, "O3": {"Vzz_1e21_V_per_m2": 9.33, "asymmetry": 0.28, "isotope": "17O", "quadrupole_coupling_size_MHz": 5.78, "highest_NQR_line_MHz": 1.71}, "O4": {"Vzz_1e21_V_per_m2": 9.31, "asymmetry": 0.6, "isotope": "17O", "quadrupole_coupling_size_MHz": 5.76, "highest_NQR_line_MHz": 1.63}, "Br": {"Vzz_1e21_V_per_m2": -12.6, "asymmetry": 0.96, "Vzz_axis": "at 86° to its shortest bond (to Cr)", "isotope": "79Br", "quadrupole_coupling_size_MHz": 94.1, "highest_NQR_line_MHz": 53.8}}}, "ground_state": {"method": "r²SCAN+U", "program": "dft", "energy_above_hull_meV_per_atom": 12, "magnetic_order": "antiferromagnetic"}, "notes_on_the_results": {"notes": ["By Löwdin's projections, Br's p orbital along the axis of Vzz holds 1.91 electrons, and the two across it 1.82 each on average. These counts move charge from anions to cations, so they compare only between sites with like neighbours, and to about 0.03 electron. In our tests an imbalance of under 0.2 electron followed the gradient poorly.", "Where the asymmetry is near 1, Vzz's sign and axis say little.", "The remaining notes are on the crystal's structure and ground state.", "The electrons with a U may settle in several states, and this is the lowest that a search found in this cell."]}, "run_times": {"this_property": ["r²SCAN+U single point with electric field gradients (64 atoms, 48 k-points, spin-polarised): 3.6 min on 16 vCPUs (AMD EPYC).", "r²SCAN+U single point (64 atoms, 48 k-points, spin-polarised): 4.8 min on 16 vCPUs (AMD EPYC).", "Together these used 2.3 vCPU-hours."]}}